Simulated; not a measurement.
{"formula": "FeCo", "space_group": "Pm-3m", "property": "dilute substitutional solute", "of": {"solute": "Au"}, "method": {"name": "r²SCAN supercell, relaxed in a fixed cell and corrected for its strain", "program": "dft", "known_error": "In pure non-magnetic metals, plain r²SCAN missed 22 measured heats of solution by 0.13 eV on average and up to 0.5, 32 changes of volume by 0.6 Å³ and up to 3.8, with transition metals' the worst, and 18 bindings with a vacancy by 0.07 eV and up to 0.2, and all three heats at saturation were 0.3 to 0.7 eV too high; no compound was checked; no magnet was checked in this functional."}, "notes": ["One atom of Au took the place of one of Fe or Co in a ferromagnetic supercell of 64 atoms that repeats every 9.8 Å, and the atoms were relaxed in the fixed cell. Each of two unlike sites was calculated.", "No site between the atoms was calculated. Each relaxation kept its starting symmetry, so a lower form with less would have been missed. Zero-point motion and the entropy of vibrations are left out.", "The remaining notes are on the crystal's structure and ground state.", "r²SCAN can give a metal moments that are too large, or that the real one lacks, and can choose the wrong order."], "structure": {"cell": {"a": 2.838}, "sites": [["Fe", "1a", 0, 0, 0], ["Co", "1b", 0.5, 0.5, 0.5]], "relaxed_in": "r²SCAN", "starting_structure": "a measured one from the Crystallography Open Database"}, "values": {"replaces": "Fe", "heat_of_solution_from_its_element_eV": 0.97, "chemical_potential_of_the_replaced_atom_for_that_heat_from_its_element_eV": -0.43, "heat_of_solution_at_saturation_eV": 0.97, "change_of_volume_Å3_per_solute_atom": 5.5}, "ground_state": {"method": "r²SCAN", "program": "dft", "energy_above_hull_meV_per_atom": 0, "magnetic_order": "ferromagnetic"}, "notes_on_the_results": {"notes": ["Its heat of solution on Fe is 0.97 eV, counted from fcc Au (space group Fm-3m). That is for the growth of the host that favours the solute most, with a chemical potential, counted from the element at 0 K, of −0.43 eV for Fe, in equilibrium with solid Fe₃Co₄ from Alexandria. It would be 1.33 eV on Co, in the growth that favours each. None of the compounds of Au that were calculated would form first in that growth, so the heat at saturation is the same. The higher that is, the less dissolves.", "Relaxing moves the nearest atoms: 8 Co by 0.10 Å outwards on average; 6 Fe by 0.02 Å inwards on average. By the cell's stress and the host's bulk modulus, each atom of Au would swell the crystal by 5.5 Å³, or 48% of a mean atom's volume. For the fixed cell's strain, 0.02 eV has been taken off its energy there. The Au has next to no moment. It changes the crystal's net moment by −4.15 μB."]}, "run_times": {"this_property": ["Choice of a supercell: 4 s on 16 vCPUs (AMD EPYC).", "r²SCAN single point, 3 runs (2 atoms, 6,912 k-points, spin-polarised): 5 to 9 s each on 4 vCPUs (AMD EPYC), summing to 22 s.", "r²SCAN single point, 2 runs (64 atoms, 6×6×6 k-mesh, spin-polarised): 1.8 to 1.9 min each on 16 vCPUs (AMD EPYC).", "r²SCAN relaxation in a fixed cell, 4 runs (64 atoms, 3×3×3 k-mesh, spin-polarised): from 39 s (4 steps) to 68 s (5 steps) on 16 vCPUs (AMD EPYC), summing to 3.3 min.", "Together these used 1.9 vCPU-hours.", "Its runs, timed or not, include those on the perfect crystal, but not any shared ones behind its elements' energies and its competing phases."]}}